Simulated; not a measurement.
{"formula": "KNa2CuO2", "space_group": "I4mm", "property": "surface energy and band edges", "of": {"face": "(1 0 1)", "terminations": ["half a plane of K, with Na at 0.82 Å beneath it as cut", "half a plane of K, with Na at 1.20 Å beneath it as cut"]}, "method": {"name": "r²SCAN on a slab", "program": "dft"}, "notes": ["The cut leaves half of one plane on each side, and a face that ends in a whole plane can have very different values.", "The cut breaks 10.0 K–O (2.76 to 3.25 Å) and 8.0 Na–O (2.26 to 2.45 Å) bonds per nm², for the two new faces together.", "The slab's two sides differ, so its energy and stress are their means, and any pair of numbers is in the order of the terminations.", "The slab is bare and stoichiometric. A learned potential (PET-OMat) chose its cut.", "The remaining notes are on the crystal's structure and ground state.", "A real form can lie above another if it is made at high pressure or temperature. DFT can also misrank two forms, as r²SCAN puts rutile above anatase, and hcp Co above bcc.", "r²SCAN binds monovalent Cu in oxides too weakly against divalent Cu and the metal, by about 0.1 eV for each Cu atom in our test against measurement. So it makes Cu₂O unstable against CuO and Cu, though the real one is stable.", "r²SCAN puts Cu's and Ag's filled d levels too high, so such a compound's gap is typically 0.8 to 1.5 eV too narrow, and can close."], "caution": "Some of these results are doubtful; see the notes after them.", "structure": {"cell": {"a": 4.355, "c": 10.601}, "sites": [["K", "2a", 0, 0, 0], ["Na", "4b", 0, 0.5, 0.2035], ["Cu", "2a", 0, 0, 0.4288], ["O", "2a", 0, 0, 0.2606], ["O", "2a", 0, 0, 0.5978]], "relaxed_in": "r²SCAN", "starting_structure": "a calculated one from the Materials Project", "slab": {"atoms": 72, "thickness_A": 24.2, "surface_cell": {"a": 6.13, "b": 8.69, "gamma": 110.4}}}, "values": {"mean_surface_energy_J_per_m2": null, "ionisation_energy_eV": null, "electron_affinity_eV": null}, "ground_state": {"method": "r²SCAN", "program": "dft", "energy_above_hull_meV_per_atom": 7, "magnetic_order": "none"}, "notes_on_the_results": {"notes": ["Those differ slightly, which adds to the error of any difference between the runs, and can by itself fail a check.", "As cut, the slab has an electric field inside, from a polar cut or from charge that passes between its sides, and it wasn't relaxed. Another termination of this face needn't have one. Such a field tilts a slab's levels, and makes its energy depend on its thickness. So its figures are unreliable, and none is given as a value.", "The remaining notes are on the crystal's structure and ground state.", "The crystal lies 7 meV per atom above another structure of this formula, one from Alexandria in space group Pnnm."], "on_the_method": {"known_error": "None applies, since it gives no value."}}, "run_times": {"this_property": ["The learned potential PET-OMat, first guess at the structure, which DFT may not use (6 atoms): 7 s on 4 vCPUs (Intel Xeon).", "The learned potential PET-OMat, screening and relaxations of candidate slabs, 4 runs (at most 128 atoms): from 35 s (1 face) to 4.3 min (12 faces) on 16 vCPUs (Intel Xeon), summing to 7.0 min.", "r²SCAN relaxation in a fixed cell, 4 runs (cell with vacuum, 5 steps): from 16 s (30 atoms, 8 k-points) to 2.5 min (84 atoms, 12 k-points) on 16 vCPUs (Intel Xeon), summing to 4.2 min.", "r²SCAN single point, 8 runs: from 5 s (6 atoms, 120 k-points) to 93 s (6 atoms, 2,873 k-points) on 4 vCPUs, summing to 3.8 min.", "r²SCAN single point, 10 runs: from 27 s (48 atoms, 10 k-points, cell with vacuum) to 3.6 min (84 atoms, 45 k-points, cell with vacuum) on 16 vCPUs (Intel Xeon), summing to 14 min.", "r²SCAN single point with band energies, 2 runs (cell with vacuum): 62 s (48 atoms, 10 k-points, bands at 21 k-points) and 2.6 min (84 atoms, 15 k-points, bands at 14 k-points) on 16 vCPUs (Intel Xeon).", "r²SCAN single point with band energies, 2 runs (6 atoms, bands at 1 k-point): 4 s (147 k-points) and 5 s (75 k-points) on 4 vCPUs.", "HSE06 single point with band energies (6 atoms, 147 k-points, bands at 1 k-point): 17 s on 16 vCPUs (Intel Xeon).", "HSE06 single point, 2 runs (6 k-points, cell with vacuum): 66 s (30 atoms) and 2.6 min (60 atoms) on 16 vCPUs (Intel Xeon).", "r²SCAN single point, 2 runs (72 atoms, cell with vacuum): 6.5 min (12 k-points) and 22 min (63 k-points) on 16 vCPUs (Intel Xeon).", "Together these used 17 vCPU-hours.", "These runs were for 5 cuts of its faces together."]}}